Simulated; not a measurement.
{"formula": "MnRhPtCu", "space_group": "F-43m", "property": "altermagnetism and spin splitting", "method": {"name": "r²SCAN", "program": "dft", "known_error": "Its classing of a given order agreed with a second analysis for all 137 antiferromagnets in our tests, so it is as sure as the calculated order and structure."}, "notes": ["In the calculated order, spins are opposed in half of the Mn–Mn pairs at 4.26 Å and in all at 6.02 Å. The real crystal's pattern can be another.", "The values leave out spin–orbit coupling.", "The remaining notes are on the crystal's structure and ground state.", "r²SCAN can give a metal moments that are too large, or that the real one lacks, and can choose the wrong order."], "caution": "The crystal's structure or ground state is in some doubt; see the notes after the results.", "values": {"is_altermagnet": false, "largest_spin_moment_within_a_sphere_μB": 3.82}, "structure": {"cell": {"a": 6.019}, "sites": [["Mn", "4a", 0, 0, 0], ["Rh", "4c", 0.25, 0.25, 0.25], ["Pt", "4d", 0.75, 0.75, 0.75], ["Cu", "4b", 0.5, 0.5, 0.5]], "relaxed_in": "r²SCAN", "starting_structure": "a calculated one from the Alexandria database"}, "ground_state": {"method": "r²SCAN", "program": "dft", "energy_above_hull_meV_per_atom": 82, "magnetic_order": "antiferromagnetic"}, "notes_on_the_results": {"notes": ["It isn't an altermagnet, since a translation takes one spin's atoms to the other's, which makes the two spins' bands the same at every k-point. None of the orders that were searched is one.", "The remaining notes are on the crystal's structure and ground state.", "In its magnetic order, a distortion strains the crystal by up to 0.2%, which is averaged out in the structure that is given."]}}